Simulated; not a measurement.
{"formula": "Y3Au2In2", "space_group": "Cmmm", "property": "magnetic ground state among collinear orders", "method": {"name": "r²SCAN", "program": "dft", "known_error": "On metals with no moment on V to Ni or in an f shell in our tests, it told rightly whether a magnet has a net moment or is an antiferromagnet in 4 of 7, gave moments to 7 of 18 that have no magnetic order, and made weak magnets' moments several times too large. Its competing phases and elements may have used any of our builds. Put on one zero, their energies agreed within 0.13 meV per atom in nine of ten, but about one magnetic run in fifty ended in another state."}, "notes": ["The moments are spins alone, and a site's is that within a sphere whose radius is about 0.4 of its atom's shortest bond.", "A label such as Y1 counts that element's sites, in the structure's order.", "The values with spin–orbit coupling rest on a further run, with no atom moved and the spins started along c. All the others leave it out.", "r²SCAN can give a metal moments that are too large, or that the real one lacks, and can choose the wrong order."], "caution": "Some of these results are doubtful; see the notes after them.", "structure": {"cell": {"a": 4.415, "b": 21.985, "c": 3.516}, "sites": [["Y", "2a", 0, 0, 0], ["Y", "4i", 0, 0.165, 0], ["Au", "4j", 0, 0.2885, 0.5], ["In", "4j", 0, 0.42, 0.5]], "relaxed_in": "r²SCAN", "starting_structure": "a calculated one from the Alexandria database"}, "values": {"magnetic_order": "antiferromagnetic", "kind_of_order_is_decided_in_this_method": true, "net_moment_μB_per_formula_unit": 0.0, "site_moments_μB": {"Y1": [0.23, -0.23], "Y2": [0.03, -0.03]}, "with_spin_orbit": {"sizes_of_spin_moments_μB": {"Y": {"from": 0.03, "to": 0.22}}}, "without_it_on_the_same_k_points": {"sizes_of_spin_moments_μB": {"Y": {"from": 0.03, "to": 0.23}}}, "list_of_orders": [{"order": "the ground state's order (spins opposed in all of the Y1–Y1 pairs at 4.38 Å and half at 11.22 Å)", "energy_meV_per_magnetic_atom": -14.6}, {"order": "parallel spins", "energy_meV_per_magnetic_atom": 0}, {"order": "spins opposed in none of the Y1–Y1 pairs at 4.38 Å and all at 11.22 Å", "energy_meV_per_magnetic_atom": 2.7}, {"order": "no moments", "energy_meV_per_magnetic_atom": 14.9}]}, "ground_state": {"method": "r²SCAN", "program": "dft", "energy_above_hull_meV_per_atom": 61}, "notes_on_the_results": {"notes": ["By their coarse meshes of k-points, the list's energies can be several meV off.", "Spins are parallel out to 3.52 Å, and opposed in all of the Y1–Y1 pairs at 4.41 Å and in all at 5.64 Å. The spins form alternating (110) layers, 4.3 Å apart.", "This is the lowest state found from eight collinear starts. The list's distances and energies, per magnetic atom, are from rougher runs with fewer k-points, on the structure relaxed from parallel spins. With the two compared states relaxed and with the full k-points, this state lies 8.6 meV per magnetic atom below parallel spins. The atoms that count as magnetic here are 1/3 of the Y."]}}